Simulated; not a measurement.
{"formula": "La3NiSn7", "space_group": "Amm2", "property": "Mössbauer parameters", "of": {"nucleus": "119Sn"}, "method": {"name": "r²SCAN", "program": "dft", "known_error": "In our tests its isomer shifts missed 27 measured ones by 0.12 mm/s on average, and its splittings were typically a quarter off, and too large for tin(II)."}, "notes": ["The parameters are for atoms at rest. Velocities are for the γ ray of 23.87 keV. The splitting has the sign of eQVzz, for the excited level's tabulated quadrupole moment Q of −132 mb (Stone, IAEA, INDC(NDS)-0833, 2021). A site's number counts its element's sites in the structure's order.", "The isomer shift is against CaSnO₃ or SnO₂, from the density at the nucleus by a straight line that is fitted to the measured shifts of 27 sites. How well it ranks similar crystals hasn't been tested.", "Spin–orbit coupling is left out, which can move the gradients at and beside Sn. In our tests it moved some heavy elements' by next to nothing, and Bi's in Bi₂Se₃ by over half."], "structure": {"cell": {"a": 4.625, "b": 4.575, "c": 27.843}, "sites": [["La", "2a", 0, 0, 0], ["La", "2a", 0, 0, 0.3694], ["La", "2b", 0.5, 0, 0.6827], ["Ni", "2b", 0.5, 0, 0.5565], ["Sn", "2a", 0, 0, 0.1894], ["Sn", "2a", 0, 0, 0.5946], ["Sn", "2a", 0, 0, 0.777], ["Sn", "2b", 0.5, 0, 0.0943], ["Sn", "2b", 0.5, 0, 0.278], ["Sn", "2b", 0.5, 0, 0.466], ["Sn", "2b", 0.5, 0, 0.8998]], "relaxed_in": "r²SCAN", "starting_structure": "a calculated one, made by putting other elements into a structure from the Materials Project or the Crystallography Open Database and relaxing it with the learned potential PET-OMat"}, "values": {"sites": {"Sn1": {"isomer_shift_mm_per_s": 2.54, "quadrupole_splitting_mm_per_s": -1.85, "Vzz_1e21_V_per_m2": 22.3, "asymmetry": 0.04, "Vzz_axis": "along c"}, "Sn2": {"isomer_shift_mm_per_s": 2.04, "quadrupole_splitting_mm_per_s": -1.55, "Vzz_1e21_V_per_m2": 18.7, "asymmetry": 0.12, "Vzz_axis": "along b"}, "Sn3": {"isomer_shift_mm_per_s": 2.35, "quadrupole_splitting_mm_per_s": 0.97, "Vzz_1e21_V_per_m2": -11.7, "asymmetry": 0.06, "Vzz_axis": "along c"}, "Sn4": {"isomer_shift_mm_per_s": 2.04, "quadrupole_splitting_mm_per_s": -1.79, "Vzz_1e21_V_per_m2": 21.6, "asymmetry": 0.02, "Vzz_axis": "along a"}, "Sn5": {"isomer_shift_mm_per_s": 2.37, "quadrupole_splitting_mm_per_s": 1.04, "Vzz_1e21_V_per_m2": -12.4, "asymmetry": 0.23, "Vzz_axis": "along c"}, "Sn6": {"isomer_shift_mm_per_s": 1.88, "quadrupole_splitting_mm_per_s": 0.9, "Vzz_1e21_V_per_m2": -9.92, "asymmetry": 0.78, "Vzz_axis": "along a"}, "Sn7": {"isomer_shift_mm_per_s": 2.18, "quadrupole_splitting_mm_per_s": 1.51, "Vzz_1e21_V_per_m2": -18.1, "asymmetry": 0.19, "Vzz_axis": "along a"}}, "mean_isomer_shift_mm_per_s": 2.2}, "ground_state": {"method": "r²SCAN", "program": "dft", "energy_above_hull_meV_per_atom": 9, "magnetic_order": "none"}, "notes_on_the_results": {"notes": ["By Löwdin's projections, Sn1's valence shell holds 1.50 s and 2.40 p electrons, of which the p orbital along the axis of Vzz holds 0.65 electrons, and the two across it 0.88 each on average; Sn2's valence shell holds 1.44 s and 2.74 p electrons, of which the p orbital along the axis of Vzz holds 0.79 electrons, and the two across it 0.97 each on average; Sn4's valence shell holds 1.44 s and 2.74 p electrons, of which the p orbital along the axis of Vzz holds 0.77 electrons, and the two across it 0.98 each on average. These counts move charge from anions to cations, so they compare only between sites with like neighbours, and to about 0.03 electron. In our tests such counts followed large changes of a gradient, but not always those of about 10%. In a few test crystals an s electron was worth about +3.6 mm/s of shift, and a p electron −0.4."]}, "run_times": {"this_property": ["r²SCAN single point with electric field gradients, 2 runs (11 atoms): 32 s (432 k-points) and 37 s (630 k-points) on 16 vCPUs (Intel Xeon).", "r²SCAN single point (11 atoms, 432 k-points): 48 s on 16 vCPUs (Intel Xeon).", "Together these used 31 vCPU-minutes."]}}